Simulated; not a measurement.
{"formula": "CdSe", "space_group": "P6_3mc", "property": "a dopant's or impurity's charge states, levels and formation energy", "of": {"defect": "Ba on Cd's site"}, "series": ["Guests on Cd's site in CdSe (P6_3mc)", "Ba on Cd's site in different crystals"], "results": {"r²SCAN+rVV10": {"method": {"name": "r²SCAN+rVV10 supercell at one k-point, searched from several starting structures in PBEsol, corrected for its size, and set against HSE06's band edges, with the energies of the states that are stable or nearly so from a larger supercell of 96 atoms at four k-points", "program": "VASP 6.6.1 for the supercells and the alignment of the band edges, and our DFT code for the host's permittivities, gap in HSE06 and competing phases, with our own scripts for the search, the relaxations and the size correction", "known_error": "As it's run here, against 16 measured levels of s and p elements on a site (12 in Si or Ge), this method was 0.09 eV off on average, or 7% of the gap (34% at worst), where guessing mid-gap is 31% off. That passed our mark. It gave no value for 2 more. The tests of the method as it's run here weren't blind: the calculation, and our rules for which values count, were refined after results on those cases had been seen, though nothing was fitted to them. Formation energies were checked only for 8 interstitial 3d metals in Si, and were 0.43 eV (16%) from measured ones on average, and mostly too low.", "formation_energies": "They are VASP's, all lowered by 0.03 eV, which is our DFT code's difference from it on single points at a charge of 0, each with its own elements. That is because VASP's PAW files here are lighter."}, "values": {"host_band_gap_in_HSE06_eV": 1.58, "stable_charges": [0], "further_charges_may_be_stable": true, "transition_levels": [], "formation_energy_with_fermi_level_at_valence_band_top_eV": {"0": 1.3}, "formation_energy_with_fermi_level_in_mid_gap_eV": null, "growth_for_these_energies": {"favours_the_defect": "most", "chemical_potentials_from_elements_at_0_K_eV": {"Ba": -3.41, "Cd": 0.0}, "in_equilibrium_with": ["solid Ba₂CdSe₃ from the Materials Project"]}}, "bader_charges": {"method": "Bader's partition of r²SCAN+rVV10's density in our DFT code, on VASP's structures and spins, in units of e. They are usually much smaller than formal charges.", "by_the_cell's_charge": {"0": {"guest": 1.44, "atom_that_it_replaces": 0.82, "nearest_neighbours": [{"element": "Se", "count": 4, "mean_charge": -0.95, "in_the_perfect_crystal": -0.82}]}}}, "second_code": {"method": "Our DFT code repeated the stable states in r²SCAN+rVV10 as single points on VASP's structures and spins, with its own PAW files and its own energies of the elements. It then searched each for a lower electronic state, with the spin free and the atoms held. The structures, the band edges, any change in a larger supercell and any hydrogen-like estimate are taken from the first calculation, so those aren't checked.", "search_by_charge": {"0": "It found no state more than 0.05 eV lower."}}}, "HSE06": {"method": {"name": "HSE06 supercell at one k-point, with the atoms relaxed from where r²SCAN+rVV10 left them after a search in PBEsol, and corrected for its size, with r²SCAN+rVV10's changes of energy in a larger supercell of 96 atoms at four k-points", "program": "Our DFT code, after the semilocal runs in VASP 6.6.1, with our own scripts for the search, the relaxations and the size correction", "known_error": "As it's run here, against 18 measured levels of s and p elements on a site (13 in Si or Ge), this method was 0.08 eV off on average, or 9% of the gap (36% at worst), and mostly too high, where guessing mid-gap is 32% off. That passed our mark. The tests of the method as it's run here weren't blind: the calculation, and our rules for which values count, were refined after results on those cases had been seen, though nothing was fitted to them."}, "values": {"host_band_gap_eV": 1.58, "stable_charges": [0], "further_charges_may_be_stable": true, "transition_levels": []}, "second_code": {"method": "For a random sample, VASP repeated this study in HSE06 with its own PAW files, from the same structures of r²SCAN's, which it relaxed. It shares the host's gap, the step from the supercell's k-point to the valence-band top, the permittivity and r²SCAN's changes in a larger supercell. It tried only the spins that r²SCAN had, and made no search for a lower state.", "result": "Neither code has a settled deep level."}}, "DD-RSH-CAM": {"method": {"name": "DD-RSH-CAM supercell at one k-point, with the atoms relaxed from where r²SCAN+rVV10 left them after a search in PBEsol, and corrected for its size, with r²SCAN+rVV10's changes of energy in a larger supercell of 96 atoms at four k-points", "program": "Our DFT code, after the semilocal runs in VASP 6.6.1, with our own scripts for the search, the relaxations and the size correction", "known_error": "As it's run here, against 16 measured levels of s and p elements on a site (13 in Si or Ge), this method was 0.10 eV off on average, or 10% of the gap (42% at worst), and mostly too high, where guessing mid-gap is 31% off. That passed our mark. It gave no value for 2 more. The tests of the method as it's run here weren't blind: the calculation, and our rules for which values count, were refined after results on those cases had been seen, though nothing was fitted to them."}, "values": {"host_band_gap_eV": 2.1, "stable_charges": [0], "further_charges_may_be_stable": true, "transition_levels": []}, "second_code": {"method": "For a random sample, VASP repeated this study in DD-RSH-CAM with its own PAW files, from the same structures of r²SCAN's, which it relaxed. It shares the host's gap, the step from the supercell's k-point to the valence-band top, the permittivity and r²SCAN's changes in a larger supercell. It tried only the spins that r²SCAN had, and made no search for a lower state.", "result": "Neither code has a settled deep level."}}}, "agreement": "The functionals r²SCAN+rVV10, HSE06 and DD-RSH-CAM agree that this defect stays neutral, with no donor or acceptor level. Further charges may be stable in each. These results aren't independent: the hybrids start from r²SCAN+rVV10's structures and spins, or from each other's, and try no other charge, and r²SCAN+rVV10 takes HSE06's band edges.", "explaining_quantities": {"about": "These are for the first supercell, and the charges that came out stable, except those whose energy is only an estimate. Each functional relaxes from the last one's structure, and stops once it's predicted to gain under 8 meV more (16 in r²SCAN, after its first step), so distances may be a few hundredths of an Å off its own minimum, or still the last one's. One k-point can split bonds that should be equal, by as much as 6% for a soft centre in a narrow gap, and so a splitting of that size doesn't show a real distortion. A guest's move off its site may be false too. Orbitals are Kohn–Sham ones at the supercell's one k-point, which misses the band edges, and count from that functional's own valence-band top with no correction for the cell's charge, so they aren't transition levels. The nearest atoms needn't all be bonded.", "host_band_edges_on_r²SCAN+rVV10's_structure_with_the_mean_potentials_aligned": {"r²SCAN+rVV10": {"valence_band_top_eV": 0.0, "conduction_band_bottom_eV": 1.07}, "HSE06": {"valence_band_top_eV": -0.29, "conduction_band_bottom_eV": 1.3}}, "host_static_permittivity_in_r²SCAN_principal_values": [9.4, 9.4, 9.9], "r²SCAN+rVV10": {"moments_and_shares": "within VASP's atomic spheres", "nearest_atoms_of_the_replaced_atom_Å": {"Se": [2.64, 2.64, 2.64, 2.65]}, "by_charge": {"0": {"no_atom_moved_in_this_functional": true, "nearest_atoms_Å": {"Se": [3.03, 3.04, 3.05, 3.11, 3.72]}, "guest_off_its_site_Å": 0.5, "largest_move_of_a_host_atom_Å": 0.69, "the_cell's_moment_μB": 0, "highest_filled_orbital": {"eV": -0.14, "percent_on_the_guest": 1}, "lowest_empty_orbital": {"eV": 2.18, "percent_on_the_guest": 0}}}}, "HSE06": {"moments_and_shares": "Hirshfeld's and Voronoi's, in our DFT code", "nearest_atoms_of_the_replaced_atom_Å": {"Se": [2.64, 2.64, 2.64, 2.65]}, "by_charge": {"0": {"is_settled": false, "no_atom_moved_in_this_functional": true, "nearest_atoms_Å": {"Se": [3.03, 3.04, 3.05, 3.11, 3.72]}, "guest_off_its_site_Å": 0.5, "largest_move_of_a_host_atom_Å": 0.69, "the_cell's_moment_μB": 0, "highest_filled_orbital": {"eV": -0.16, "percent_on_the_guest": 1}, "lowest_empty_orbital": {"eV": 2.71, "percent_on_the_guest": 1}}}}, "DD-RSH-CAM": {"moments_and_shares": "Hirshfeld's and Voronoi's, in our DFT code", "nearest_atoms_of_the_replaced_atom_Å": {"Se": [2.64, 2.64, 2.64, 2.65]}, "by_charge": {"0": {"is_settled": false, "no_atom_moved_in_this_functional": true, "nearest_atoms_Å": {"Se": [3.03, 3.04, 3.05, 3.11, 3.72]}, "guest_off_its_site_Å": 0.5, "largest_move_of_a_host_atom_Å": 0.69, "the_cell's_moment_μB": 0, "highest_filled_orbital": {"eV": -0.16, "percent_on_the_guest": 1}, "lowest_empty_orbital": {"eV": 3.23, "percent_on_the_guest": 1}}}}}, "structure": {"host": {"relaxed_in": "r²SCAN+rVV10", "relaxed_by": "our DFT code", "cell": {"a": 4.316, "c": 7.043}, "sites": [["Cd", "2b", "1/3", "2/3", 0], ["Se", "2b", "1/3", "2/3", 0.3757]], "starting_structure": "a measured one from the Crystallography Open Database"}, "defect_in_r²SCAN+rVV10": {"supercell_vectors_Å": [[8.633, 0.0, -7.043], [-4.316, 7.476, -7.043], [4.316, 7.476, 7.043]], "the_16_nearest_atoms_from_the_guest_by_charge_Å": {"0": [["Se", 0.1, 2.98, -0.53], ["Se", 2.66, -1.36, -0.53], ["Se", -2.58, -1.5, -0.63], ["Se", 0.14, 0.1, 3.11], ["Se", 0.13, 0.09, -3.72], ["Cd", -2.13, -1.22, -3.19], ["Cd", 2.41, -1.2, -3.13], ["Cd", 0.12, 2.72, -3.13], ["Cd", -4.34, 0.09, 0.44], ["Cd", -2.12, -3.79, 0.54], ["Cd", 2.32, -3.74, 0.44], ["Cd", -2.09, 3.92, 0.53], ["Cd", 2.33, 3.89, 0.43], ["Cd", 4.55, 0.08, 0.54], ["Cd", -1.99, -1.13, 4.01], ["Cd", 2.26, -1.15, 4.0]]}}}, "notes": {"on all the methods": ["Charges from +1 to −2 were calculated, in a supercell of 48 atoms whose images lie 11.1 Å apart. There, at one mean-value k-point, away from Γ, VASP relaxed 24 defect structures with PBEsol, and then, with r²SCAN+rVV10, the best at each charge that the defect held. A relaxation stops, often at its first step in the second functional, once it is predicted to gain under 4 meV more in the first or 8 meV in the second (16 after its first step), and that gain is counted. One that runs out of steps may have up to 50 meV left. The size correction (after Kumagai and Oba) uses a static permittivity of 9.4 to 10.0 by axis. Of the structures in PBEsol, 4 began from random distortions, at a charge of 0. Where PBEsol left other forms near the best there, the lowest few were relaxed in r²SCAN+rVV10 too. That stage found no clearly lower state that is counted.", "At a charge of 0, it has 4 Se at 3.03 to 3.11 Å, where Cd had 4 Se at 2.64 Å, and lies 0.5 Å off the site.", "An electron that might trap itself beside it wasn't sought.", "Only the nearest neighbours are listed, so longer bonds may be left out.", "Every value leaves out spin–orbit coupling, which in r²SCAN+rVV10 narrows the host's gap by 0.12 eV (11%).", "The host was relaxed with its symmetry kept. On a coarser k-mesh that both codes took, VASP's gap with the supercell's PAW files differs from our DFT code's in HSE06 by −0.005 eV (−0.3%), and in DD-RSH-CAM by +0.011 eV (+0.5%).", "DD-RSH-CAM's share of exact exchange comes from the electronic permittivity in r²SCAN, and wasn't made self-consistent. Fitted to the screening in the random-phase approximation on r²SCAN's bands, its inverse range is 1.19 Å⁻¹.", "The search can still miss a lower structure. In 91 settled defects of a random sample, twelve further random starting structures at each charge that they held lowered the least energy at some Fermi level by over 0.1 eV in 11, in r²SCAN's first supercell. The median of those falls was 0.4 eV (17% of the gap), and the largest 1.9 eV. Counting unstable charges too, 27 of 424 states fell by over 0.1 eV. This record's values include no such further random structures.", "To scale any error here, 0.1 eV is 6.3% of this crystal's gap in HSE06. The tests and other runs of ours that the methods' notes cite mostly used earlier builds of the programs."], "on r²SCAN+rVV10": ["Aligned by the mean electrostatic potential, HSE06's valence-band top lies 0.29 eV below r²SCAN+rVV10's, and its conduction-band bottom 0.22 eV above r²SCAN+rVV10's, whose gap is 1.07 eV with the supercell's settings. Unless it is said below, a deep level stays put while those edges move, so its depth changes by that edge's shift.", "With r²SCAN+rVV10, VASP also relaxed the states that are stable or nearly so in a larger supercell, of 96 atoms whose images lie 14.1 Å apart, and corrected them likewise. That changed their energies by 0.00 eV at 0. In that cell they and the perfect crystal were last relaxed with four k-points in place of one, which by itself changed their energies by up to 0.01 eV. The results include those changes, while the structures are the first cell's. Any other charge takes the change of the nearest one that was repeated. Counting from the valence-band top, the first cell alone gave no level in the gap.", "The defect is neutral at every Fermi level, with no level in the gap.", "The search stops at a charge of +1, though the defect may have more electrons to lose. So a level may be missing, and the formation energy too high where the Fermi level is low. Runs beyond it were made, but some didn't settle or moved atoms too far out for this cell.", "These numbers aren't settled, and are only for information. In mid-gap the formation energy came out at 1.30 eV.", "The supercell's shape and volume were held, and the strain around this Ba reaches its images, so the formation energies may be too high or too low.", "The chemical potentials rest on energies at 0 K in r²SCAN+rVV10, by our DFT code, of the elements, the host and any competing phases, each relaxed within its symmetry and searched for lower magnetic states in small cells. Those phases were picked from lists of known and predicted crystals by earlier calculations and learned potentials' estimates, so one may have been missed. Unmeasured cells that seem to be only the host with a little of the guest weren't counted.", "The formation energy depends only on the difference between the two chemical potentials, and other pairs may give the same."], "on HSE06": ["Our DFT code then relaxed the perfect cell and one of the defect's structures in HSE06, on the same lattice but without dispersion forces. The perfect cell's atoms hardly moved. The valence-band top and the gap of 1.58 eV are HSE06's by our DFT code for the crystal's own cell, whose atoms were relaxed likewise, but on a k-mesh and with its symmetry kept. That hardly changed the gap.", "At each structure's end our DFT code searched for a lower electronic state, with the net spin free. The atoms were held in that search, so it can miss a state that is lower only once they have moved. For the states that count it found none more than 0.03 eV lower.", "With r²SCAN+rVV10, VASP also relaxed the states that are stable or nearly so in a larger supercell, of 96 atoms whose images lie 14.1 Å apart, and corrected them likewise. That changed their energies by 0.00 eV at 0. In that cell they and the perfect crystal were last relaxed with four k-points in place of one, which by itself changed their energies by up to 0.01 eV. HSE06 wasn't run in that cell, and its energies at those charges are given the same changes. Any other charge takes the change of the nearest one that was repeated.", "The defect is neutral at every Fermi level, with no level found in the gap. No positive state was found to be stable in the gap. No negative state was found to be stable in the gap.", "Counting from the valence-band top, the study from r²SCAN+rVV10's energies, in the same gap, has no level in the gap.", "The defect's own relaxation in HSE06 gained 0.00 eV at 0.", "The search stops at a charge of +1, though the defect may have more electrons to lose. So a level may be missing where the Fermi level is low. Runs beyond it were made, but some didn't settle or moved atoms too far out for this cell."], "on DD-RSH-CAM": ["Our DFT code then relaxed the perfect cell and one of the defect's structures in DD-RSH-CAM, on the same lattice but without dispersion forces. The perfect cell's atoms hardly moved. The valence-band top and the gap of 2.10 eV are DD-RSH-CAM's by our DFT code for the crystal's own cell, whose atoms were relaxed likewise, but on a k-mesh and with its symmetry kept. That hardly changed the gap. DD-RSH-CAM's share of exact exchange falls from 100% at short range to 16% at long range, which is the inverse of the crystal's electronic permittivity, and is half way between at 0.4 Å.", "At each structure's end our DFT code searched for a lower electronic state, with the net spin free. The atoms were held in that search, so it can miss a state that is lower only once they have moved. For the states that count it found none more than 0.03 eV lower.", "With r²SCAN+rVV10, VASP also relaxed the states that are stable or nearly so in a larger supercell, of 96 atoms whose images lie 14.1 Å apart, and corrected them likewise. That changed their energies by 0.00 eV at 0. In that cell they and the perfect crystal were last relaxed with four k-points in place of one, which by itself changed their energies by up to 0.01 eV. DD-RSH-CAM wasn't run in that cell, and its energies at those charges are given the same changes. Any other charge takes the change of the nearest one that was repeated.", "The defect is neutral at every Fermi level, with no level found in the gap. No positive state was found to be stable in the gap. No negative state was found to be stable in the gap.", "Counting from the valence-band top, the study from r²SCAN+rVV10's energies, in HSE06's gap of 1.6 eV, has no level in the gap.", "The defect's own relaxation in DD-RSH-CAM gained 0.00 eV at 0.", "The search stops at a charge of +1, though the defect may have more electrons to lose. So a level may be missing where the Fermi level is low. Runs beyond it were made, but some didn't settle or moved atoms too far out for this cell."]}, "run_times": ["HSE06 single point, with a search for lower states, in our DFT code (48 atoms): 189 s on 8 vCPUs (AMD EPYC).", "HSE06 relaxation, with a search for lower states, in our DFT code, 2 runs (48 atoms): 92 to 592 s each on 8 vCPUs (AMD EPYC, Intel Xeon).", "HSE06 band edges of the host in our DFT code (4 atoms): 6 s on 16 vCPUs (AMD EPYC).", "HSE06 relaxation of the host's own cell in our DFT code (4 atoms): 55 s on 8 vCPUs (Intel Xeon).", "DD-RSH-CAM single point, with a search for lower states, in our DFT code (48 atoms): 236 s on 8 vCPUs (AMD EPYC).", "DD-RSH-CAM relaxation, with a search for lower states, in our DFT code, 2 runs (48 atoms): 107 to 516 s each on 8 vCPUs (AMD EPYC, Intel Xeon).", "DD-RSH-CAM band edges of the host in our DFT code (4 atoms): 9 s on 16 vCPUs (AMD EPYC).", "DD-RSH-CAM relaxation of the host's own cell in our DFT code (4 atoms): 51 s on 8 vCPUs (Intel Xeon).", "HSE06 single point of a reference in our DFT code, 2 runs (1 to 2 atoms): 9 to 17 s each on 8 vCPUs (AMD EPYC).", "r²SCAN+rVV10 single point, with a search for lower states, in our DFT code, 2 runs (48 atoms): 43 to 45 s each on 8 vCPUs (AMD EPYC).", "r²SCAN+rVV10 single point of a reference in our DFT code, 2 runs (1 to 2 atoms): 4 to 5 s each on 8 vCPUs (AMD EPYC, Intel Xeon)."]}